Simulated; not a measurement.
{"material": "amorphous Sb₃₆Te₃₉Se₂₅", "family": "selector and phase-change alloys", "design": {"base": "Sb", "second": "Te", "second_percent": 39, "third": "Se", "third_percent": 25, "fourth": null, "fourth_percent": 0}, "nominal_atomic_percent": {"Sb": 36.0, "Se": 25.0, "Te": 39.0}, "method": "One cell of this glass, which learned potentials quenched from the melt and DFT then relaxed. One cell's values scatter about the glass's. The melts were cooled under a load, which was chosen to bring six trial glasses near their measured densities. So fast a quench leaves more disorder than a real glass has, and the composition may really crystallise or unmix. The cells were relaxed in r²SCAN+rVV10 at one k-point, without spin, first by VASP and then more tightly by our DFT code, which moved this cell's atoms by up to 0.38 Å. The density, the neighbours, the spectrum and HSE06's levels are our DFT code's, of the cells as it left them. The moduli, the formation energy and any dielectric constant are VASP's, of the cells as VASP had left them. A cell counts as relaxed if no force is over 0.15 eV/Å. A learned potential proposes how the ions follow a strain or a field, and directions in which it slides are pinned. That can leave one cell's modulus a fifth too high. The moduli are Voigt's averages, an upper bound. Neighbours are counted within 0.4 Å of the sum of their covalent radii but not across four-membered rings, and their means are over the atoms. The mean bond length averages each kind of bond's median. The formation energy is from the elements' crystals and molecules, whose runs had their own cutoff and k-meshes, with no correction. The electrons' responses are plain r²SCAN's. The spectrum is our DFT code's, of independent electrons on a 2×2×2 mesh, with the empty bands raised by HSE06's shift. Tauc's line is fitted where α is 100,000 to 400,000 per cm. The index is at 1550 nm, from that spectrum alone. The index leaves out the defects' absorption, below the Tauc gap or under 0.25 eV in r²SCAN. From that cut up to the foot of the range of Tauc's fit, or to 0.2 eV above the cut if that is higher, ε₂ is capped by a curve of Tauc's form, (1 − cut/E)², which is scaled to meet the spectrum there, so that ε₂ falls to zero with no step. That shape is a choice. The cut, and the share of ε₂ that the cap keeps, are the whole glass's. A nearly gapless cell's index can be a fifth from the others'. In plain r²SCAN this cell's gap is 0.59 eV at Γ, but 0.47 eV on the spectrum's mesh, so a gap at Γ overstates its band gap.", "check_against_measurements": {"summary": "Against measurements on chalcogenide films and glasses, this method's mean error, and its root-mean-square error in a change, were: density 3% low and 4% (32 cases, and 1 with no value); Young's modulus 14% low and 20% (32 cases); index 7% high and 11% (18 cases); dielectric constant κ 4% high and 24% (8 cases, and 2 with no value); Tauc gap 22% low and 29% (27 cases). Over amorphous materials of all sorts, they were 1% high and 2% for 50 bond lengths, and 1% high and 13% for 53 coordination numbers. Between like materials the Tauc gap did no better than predicting no change. There were too few cases to judge dielectric constant κ. No formation energy or thermal conductivity was compared. The check didn't have the cap on the spectrum, or our DFT code's relaxation, spectra and levels, so the errors with those are untested.", "properties": {"density": {"bar": "met", "least_change_taken_as_resolved": "10%"}, "Young's modulus": {"bar": "missed, with an error in a change of 20%, against a bar of 13% and 44% for predicting no change", "least_change_taken_as_resolved": "22%"}, "refractive index": {"bar": "missed, with an error in a change of 11%, against a bar of 3.5% and 22% for predicting no change", "least_change_taken_as_resolved": "13%"}, "mean bond length": {"bar": "missed, with an error in a change of 2.7% among films, against a bar of 2% and 22% for predicting no change", "least_change_taken_as_resolved": "4%"}, "mean coordination number": {"bar": "missed, with an error in a change of 13% (15% among films), against a bar of 10% and 69% for predicting no change", "least_change_taken_as_resolved": "17%"}}, "failed": {"Tauc gap, between like materials": "an error in a change of 29%, against a bar of 9% and 24% for predicting no change"}}, "atoms_in_the_cell": {"Sb": 36, "Se": 25, "Te": 39}, "density_g_per_cm3": 5.631, "youngs_modulus_gpa": null, "mean_coordination": 2.54, "mean_bond_length_angstrom": 2.777, "formation_energy_ev_per_atom": -0.077, "refractive_index": 4.085, "tauc_gap_ev": 0.867, "bulk_modulus_gpa": null, "shear_modulus_gpa": null, "hse06_gap_between_levels_at_gamma_ev": 0.822, "failures": ["It gave no response to a field. As VASP had left it, its ε∞ was very uneven or far too large, as a level in the gap can make it, and is left out."], "structure_from_the_learned_potential": {"cubic_cell_side_angstrom": 14.711, "positions_angstrom": {"Sb": [[0.105, 2.452, 3.584], [11.912, 1.056, 5.844], [0.672, 3.741, 0.049], [5.16, 5.668, 7.677], [12.113, 12.242, 12.373], [11.934, 8.611, 3.831], [4.067, 5.555, 2.984], [10.868, 6.664, 7.648], [8.355, 3.29, 7.326], [1.382, 10.244, 11.79], [11.489, 0.929, 8.793], [4.396, 2.832, 11.231], [3.303, 9.737, 3.457], [3.91, 5.161, 12.916], [11.571, 3.66, 1.613], [10.103, 11.875, 7.339], [4.505, 13.726, 6.829], [8.275, 13.3, 12.996], [13.513, 7.62, 10.367], [14.71, 10.462, 5.804], [14.19, 10.138, 0.862], [1.447, 6.504, 6.613], [3.928, 9.349, 7.958], [7.931, 5.553, 11.141], [13.124, 0.363, 0.111], [0.991, 1.681, 7.155], [9.85, 10.475, 0.761], [14.495, 6.437, 13.818], [4.732, 1.861, 3.665], [7.821, 3.966, 0.197], [8.019, 0.165, 5.403], [1.347, 13.152, 3.197], [5.883, 13.127, 1.791], [0.239, 3.764, 10.591], [6.964, 9.913, 10.338], [8.522, 6.933, 3.379]], "Se": [[12.364, 12.107, 0.353], [9.621, 2.621, 5.132], [9.507, 2.183, 1.076], [6.968, 0.733, 2.79], [1.048, 6.441, 11.532], [9.054, 3.704, 12.576], [9.482, 10.913, 12.773], [3.767, 14.094, 3.915], [12.472, 8.18, 1.219], [13.825, 9.424, 12.875], [4.665, 7.382, 9.568], [9.407, 9.521, 3.527], [14.273, 1.337, 9.3], [13.419, 6.096, 8.213], [12.87, 2.933, 13.995], [13.647, 11.331, 3.429], [2.57, 11.259, 5.412], [3.89, 7.313, 5.84], [6.634, 12.511, 5.922], [6.366, 3.905, 9.778], [12.372, 1.403, 2.795], [1.565, 2.477, 12.379], [2.787, 11.494, 1.606], [6.265, 6.235, 13.107], [14.404, 4.752, 2.41]], "Te": [[1.546, 12.515, 13.494], [2.546, 4.027, 4.819], [1.465, 12.285, 9.064], [14.483, 14.162, 5.798], [3.872, 3.714, 0.712], [6.013, 8.195, 1.816], [10.364, 4.198, 9.074], [11.793, 9.624, 6.849], [0.308, 7.963, 4.435], [13.64, 3.491, 6.055], [14.378, 14.088, 12.235], [4.257, 10.994, 10.329], [3.313, 8.888, 13.46], [1.164, 0.605, 1.121], [6.637, 1.496, 13.111], [10.611, 8.757, 9.824], [1.131, 8.892, 8.381], [8.833, 13.087, 1.299], [7.659, 6.959, 6.921], [5.352, 1.715, 6.445], [5.379, 14.142, 9.609], [6.518, 4.472, 3.839], [10.805, 0.046, 12.476], [6.122, 10.294, 3.752], [2.536, 4.017, 8.957], [12.015, 5.695, 11.924], [10.438, 13.231, 4.838], [7.382, 9.363, 14.374], [11.086, 5.89, 4.496], [10.184, 7.697, 12.437], [2.579, 0.031, 9.587], [8.054, 12.507, 10.049], [8.528, 0.661, 8.409], [7.182, 9.626, 7.483], [4.657, 14.589, 14.193], [12.26, 12.905, 8.815], [9.529, 6.265, 0.806], [1.852, 7.688, 0.72], [5.708, 11.738, 13.785]]}}, "structure_relaxed_by_dft": {"cubic_cell_side_angstrom": 14.952, "positions_angstrom": {"Sb": [[14.773, 2.54, 3.567], [11.878, 0.903, 6.131], [0.616, 3.747, 0.033], [5.528, 5.853, 7.496], [12.233, 12.612, 12.525], [12.254, 8.687, 3.831], [4.245, 5.594, 2.831], [11.453, 6.538, 7.988], [8.528, 3.371, 7.802], [1.063, 10.688, 12.069], [11.617, 0.919, 9.093], [4.209, 2.909, 11.409], [3.575, 10.157, 3.272], [3.867, 5.169, 13.245], [11.498, 4.232, 1.643], [10.311, 11.674, 7.881], [4.138, 14.177, 6.647], [8.339, 13.706, 13.144], [13.988, 7.577, 10.676], [0.072, 10.164, 6.083], [14.223, 10.417, 1.038], [1.964, 6.434, 6.4], [4.116, 9.511, 7.892], [7.848, 5.618, 11.327], [13.227, 0.646, 0.147], [0.889, 1.527, 7.104], [10.009, 10.771, 0.351], [14.848, 6.832, 14.183], [5.528, 2.01, 3.817], [7.801, 4.227, 0.161], [7.959, 14.867, 6.062], [1.318, 13.311, 3.836], [5.672, 13.157, 1.506], [0.246, 3.412, 10.733], [7.256, 10.007, 10.121], [8.813, 7.171, 3.271]], "Se": [[12.431, 12.263, 0.351], [9.691, 2.33, 5.67], [9.468, 2.631, 1.356], [7.498, 0.384, 3.496], [1.021, 6.26, 11.875], [9.018, 3.822, 12.809], [9.647, 11.225, 12.719], [3.159, 0.107, 4.206], [12.692, 8.321, 1.198], [14.056, 9.362, 13.255], [4.9, 7.501, 9.373], [9.803, 9.591, 3.558], [14.724, 1.09, 9.367], [13.951, 5.996, 8.585], [13.181, 2.983, 13.978], [13.492, 11.093, 3.619], [2.651, 11.544, 5.342], [4.252, 7.548, 5.687], [6.176, 12.696, 5.98], [6.245, 4.138, 9.876], [12.358, 1.848, 2.754], [1.698, 2.292, 12.567], [3.114, 12.053, 1.598], [6.113, 6.413, 13.202], [14.672, 4.811, 2.361]], "Te": [[1.295, 12.795, 13.962], [2.721, 4.14, 4.716], [1.903, 12.462, 9.222], [14.674, 14.047, 6.177], [3.937, 3.621, 0.76], [6.086, 8.581, 1.638], [10.56, 4.325, 9.548], [12.253, 9.574, 6.902], [0.506, 7.849, 4.466], [13.764, 3.343, 6.271], [14.533, 14.438, 12.552], [4.536, 10.93, 10.393], [3.238, 9.134, 12.977], [1.018, 1.048, 1.037], [6.821, 1.402, 13.648], [11.032, 8.745, 9.832], [1.36, 8.962, 8.447], [8.895, 13.305, 1.025], [8.08, 7.062, 6.945], [5.46, 1.83, 6.659], [5.517, 14.346, 9.566], [6.782, 4.599, 3.714], [10.882, 0.138, 12.747], [6.352, 10.681, 3.595], [2.599, 4.002, 9.275], [12.27, 5.958, 12.351], [10.309, 13.189, 5.466], [7.309, 9.679, 14.341], [11.052, 5.61, 4.218], [10.288, 7.859, 12.444], [2.996, 14.566, 10.544], [8.15, 12.655, 9.854], [8.718, 1.017, 9.296], [7.375, 9.704, 7.231], [4.523, 14.913, 14.342], [12.345, 13.108, 9.247], [9.494, 6.593, 0.546], [2.209, 8.054, 0.386], [5.677, 12.047, 13.861]]}}, "structure_as_vasp_had_left_it": {"cubic_cell_side_angstrom": 14.923, "positions_angstrom": {"Sb": [[14.877, 2.546, 3.575], [11.96, 0.965, 5.981], [0.6, 3.783, 0.062], [5.432, 5.828, 7.558], [12.167, 12.561, 12.541], [12.238, 8.744, 3.724], [4.191, 5.636, 2.912], [11.309, 6.579, 7.977], [8.475, 3.332, 7.741], [1.081, 10.698, 11.992], [11.698, 0.92, 8.955], [4.233, 2.879, 11.432], [3.492, 10.053, 3.304], [3.866, 5.164, 13.256], [11.548, 4.262, 1.648], [10.322, 11.776, 7.638], [4.17, 14.026, 6.508], [8.317, 13.634, 13.169], [13.985, 7.585, 10.588], [0.007, 10.314, 5.946], [14.26, 10.342, 0.789], [1.827, 6.507, 6.552], [4.045, 9.517, 7.953], [7.858, 5.614, 11.333], [13.185, 0.594, 0.236], [0.949, 1.449, 7.076], [9.974, 10.672, 0.441], [14.766, 6.575, 14.055], [5.416, 2.093, 3.783], [7.804, 4.198, 0.205], [8.038, 0.015, 5.883], [1.376, 13.286, 3.456], [5.892, 13.096, 1.677], [0.282, 3.326, 10.7], [7.168, 9.923, 10.223], [8.807, 7.17, 3.29]], "Se": [[12.391, 12.241, 0.351], [9.649, 2.406, 5.568], [9.522, 2.65, 1.407], [7.405, 0.511, 3.315], [1.039, 6.217, 11.767], [9.022, 3.804, 12.81], [9.591, 11.153, 12.75], [3.236, 0.041, 4.123], [12.662, 8.291, 1.137], [13.944, 9.49, 13.081], [4.817, 7.488, 9.438], [9.751, 9.644, 3.488], [14.739, 0.996, 9.344], [13.837, 6.021, 8.496], [13.173, 2.961, 14.029], [13.593, 11.125, 3.535], [2.569, 11.502, 5.302], [4.143, 7.559, 5.774], [6.284, 12.64, 5.888], [6.269, 4.114, 9.892], [12.411, 1.884, 2.792], [1.712, 2.25, 12.582], [3.093, 11.972, 1.614], [6.127, 6.381, 13.234], [14.698, 4.848, 2.387]], "Te": [[1.297, 12.793, 13.928], [2.695, 4.168, 4.816], [1.848, 12.57, 9.274], [14.557, 14.155, 5.892], [3.938, 3.645, 0.829], [6.012, 8.441, 1.652], [10.492, 4.345, 9.534], [12.094, 9.645, 6.847], [0.411, 7.868, 4.526], [13.897, 3.385, 6.263], [14.448, 14.418, 12.56], [4.475, 10.878, 10.496], [3.173, 9.08, 13.022], [1.005, 0.756, 1.158], [6.848, 1.396, 13.653], [11.029, 8.826, 9.812], [1.256, 9.003, 8.426], [8.904, 13.231, 1.159], [7.993, 7.047, 7.018], [5.467, 1.754, 6.633], [5.598, 14.306, 9.497], [6.745, 4.652, 3.785], [10.809, 0.128, 12.72], [6.29, 10.482, 3.677], [2.644, 3.914, 9.245], [12.21, 5.888, 12.204], [10.457, 13.299, 5.218], [7.295, 9.617, 14.376], [11.123, 5.696, 4.23], [10.335, 7.886, 12.422], [3.137, 14.533, 10.642], [8.009, 12.618, 10.082], [8.771, 0.878, 9.061], [7.286, 9.694, 7.31], [4.622, 14.903, 14.587], [12.354, 13.074, 9.132], [9.486, 6.582, 0.57], [1.998, 7.986, 0.397], [5.662, 11.988, 13.986]]}}, "notes_on_the_results": {"why_null": "Values of youngs_modulus_gpa, bulk_modulus_gpa and shear_modulus_gpa that aren't known to be sound are left out."}, "run_times": ["melt and quench on a learned NEP in LAMMPS, and an anneal on PET-MAD-S 1.6, 6 runs (100 atoms): 1,022 to 1,081 s each on 4 vCPUs (AMD EPYC).", "r²SCAN+rVV10 relaxation in our DFT code, 5 runs (100 atoms): 141 to 773 s each on 8 vCPUs (Intel Xeon).", "r²SCAN optical spectrum and HSE06 levels in our DFT code, 5 runs (100 atoms): 140 to 293 s each on 16 vCPUs (AMD EPYC, Intel Xeon)."]}